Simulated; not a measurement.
{"formula": "C2Cl6", "space_group": "Pnma", "property": "orbital make-up of the electronic states", "method": {"name": "r²SCAN+rVV10, with Löwdin's projections of the states", "program": "our DFT code", "known_error": "In our tests on 61 crystals, our DFT code and VASP agreed within 0.05 eV on a centre and 1 point on a share nine times in ten, but another choice of orbitals often changes a share by 10 to 60% of itself, and typically moves a centre by 0.1 eV, or by 0.3 for an early metal's d and 0.7 for a metal's p."}, "notes": ["Our DFT code projects the states on free atoms' orbitals, made orthogonal by Löwdin's method, and our own script averages over energy, so counts and shares are approximate.", "A shell's centre is the mean energy of the middle 80% of its filled states, over all its element's atoms, and its marks are the means around their 10% and 90% points. Its count includes its share of the bonds, so a formally empty shell has one too.", "Energies are from the valence-band top, and states are counted down to −17 eV. A shell may have gaps between its marks, so its centre is a mean and needn't be a level. Weight in a distant band can pull a mark far out, and the centre too.", "The shares of the highest filled and the lowest empty state are means over any states that are degenerate with them. Those within 0.3 eV can differ, since a flatter band nearby can outweigh that state.", "The remaining notes are on the crystal's structure and ground state.", "In a crystal of molecules, the gap in r²SCAN+rVV10 was typically 35 to 45% narrower than by G₀W₀ in our tests."], "caution": "Some of these results are doubtful; see the notes after them.", "structure": {"cell": {"a": 11.107, "b": 9.961, "c": 6.274}, "sites": [["C", "4c", 0.1091, 0.25, 0.2142], ["C", "4c", 0.1428, 0.25, 0.9693], ["Cl", "4c", 0.0086, 0.25, 0.8154], ["Cl", "4c", 0.2422, 0.25, 0.3688], ["Cl", "8d", 0.024, 0.1042, 0.2731], ["Cl", "8d", 0.2283, 0.1048, 0.9087]], "relaxed_in": "r²SCAN+rVV10", "starting_structure": "a measured one from the Crystallography Open Database"}, "values": {"filled_shells": {"C 2p": {"electrons_per_atom": 2.7, "centre_eV": null, "lower_mark_eV": null, "upper_mark_eV": -3.8}, "Cl 3p": {"electrons_per_atom": 5.0, "centre_eV": -2.02, "lower_mark_eV": -5.9, "upper_mark_eV": -0.4}}, "shares_within_0.3_eV_of_the_valence_band_top_percent": {"Cl 3p": 100}, "shares_within_0.3_eV_of_the_conduction_band_bottom_percent": {"Cl 3p": 45, "C 2p": 14, "the rest": 41}, "shares_of_the_highest_filled_state_percent": {"Cl 3p": 100}, "shares_of_the_lowest_empty_state_percent": {"Cl 3p": 44, "C 2p": 12, "the rest": 44}}, "ground_state": {"method": "r²SCAN+rVV10", "program": "our DFT code", "energy_above_hull_meV_per_atom": 0, "magnetic_order": "none"}, "notes_on_the_results": {"notes": ["Part of C 2p lies far down, among the s bands, which pull its lower mark down to −15.2 eV, and can pull its centre too, which comes out at −7.99 eV, so neither is given as a value.", "The rest of the states lies in shells that aren't named, such as most elements' outer s, or in no orbital, as between the atoms. At the conduction-band bottom it is so large that the named shells are a poor description."]}, "run_times": {"this_property": ["Our DFT code, r²SCAN+rVV10 single point with density of states (32 atoms, 36 k-points, 270-point k-mesh for the density of states): 49 s on 16 vCPUs (AMD EPYC)."]}}